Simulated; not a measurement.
{"formula": "Bi7Ta3O18", "space_group": "P1", "property": "orbital make-up of the electronic states", "method": {"name": "r²SCAN, with Löwdin's projections of the states", "program": "our DFT code", "known_error": "In our tests on 61 crystals, our DFT code and VASP agreed within 0.05 eV on a centre and 1 point on a share nine times in ten, but another choice of orbitals often changes a share by 10 to 60% of itself, and typically moves a centre by 0.1 eV, or by 0.3 for an early metal's d and 0.7 for a metal's p."}, "notes": ["Our DFT code projects the states on free atoms' orbitals, made orthogonal by Löwdin's method, and our own script averages over energy, so counts and shares are approximate.", "A shell's centre is the mean energy of the middle 80% of its filled states, over all its element's atoms, and its marks are the means around their 10% and 90% points. Its count includes its share of the bonds, so a formally empty shell has one too.", "What a shell has below the lowest energy that is counted, as in the 2s bands of N, O and F, is left out, so its count can be short.", "Energies are from the valence-band top, and states are counted down to −12 eV, or −17 for Bi 6s. A shell may have gaps between its marks, so its centre is a mean and needn't be a level. Weight in a distant band can pull a mark far out, and the centre too.", "The shares of the highest filled and the lowest empty state are means over any states that are degenerate with them. Those within 0.3 eV can differ, since a flatter band nearby can outweigh that state.", "The rest of the states lies in shells that aren't named, such as most elements' outer s, or in no orbital, as between the atoms. Most metals' empty p shells aren't projected on, so their neighbours' counts and shares take in part of that weight.", "These states are calculated without spin–orbit coupling, which would split Bi 6p and Ta 5d.", "The remaining notes are on the crystal's structure and ground state.", "With spin–orbit coupling a gap in r²SCAN is usually too narrow, so it needn't be nearer the real one than the gap without."], "caution": "The crystal's structure or ground state is in some doubt; see the notes after the results.", "structure": {"cell": {"a": 6.655, "b": 7.613, "c": 16.687, "alpha": 103.15, "beta": 94.23, "gamma": 90.06}, "sites": [["Bi", "1a", 0, 0, 0], ["Bi", "1a", 0.0025, 0.4811, 0.9764], ["Bi", "1a", 0.132, 0.0336, 0.5845], ["Bi", "1a", 0.1297, 0.5413, 0.6197], ["Bi", "1a", 0.2998, 0.9045, 0.7992], ["Bi", "1a", 0.3573, 0.3889, 0.7959], ["Bi", "1a", 0.4681, 0.7556, 0.016], ["Bi", "1a", 0.4751, 0.2534, 0.0173], ["Bi", "1a", 0.6162, 0.8046, 0.616], ["Bi", "1a", 0.6292, 0.2927, 0.5884], ["Bi", "1a", 0.669, 0.0984, 0.2009], ["Bi", "1a", 0.7206, 0.5939, 0.1897], ["Bi", "1a", 0.9013, 0.7033, 0.4116], ["Bi", "1a", 0.9587, 0.2159, 0.4048], ["Ta", "1a", 0.1915, 0.8427, 0.188], ["Ta", "1a", 0.1952, 0.341, 0.1902], ["Ta", "1a", 0.418, 0.4611, 0.4167], ["Ta", "1a", 0.4237, 0.9566, 0.4119], ["Ta", "1a", 0.828, 0.6462, 0.7936], ["Ta", "1a", 0.8334, 0.1417, 0.7908], ["O", "1a", 0.1228, 0.579, 0.7598], ["O", "1a", 0.1276, 0.1781, 0.7781], ["O", "1a", 0.1179, 0.505, 0.434], ["O", "1a", 0.1239, 0.9272, 0.4443], ["O", "1a", 0.1348, 0.5978, 0.2007], ["O", "1a", 0.1625, 0.3143, 0.0606], ["O", "1a", 0.1655, 0.739, 0.0616], ["O", "1a", 0.2421, 0.0777, 0.1605], ["O", "1a", 0.2882, 0.8222, 0.6656], ["O", "1a", 0.303, 0.9275, 0.2993], ["O", "1a", 0.3086, 0.9812, 0.9652], ["O", "1a", 0.3179, 0.3677, 0.2978], ["O", "1a", 0.316, 0.4717, 0.9347], ["O", "1a", 0.333, 0.3243, 0.6473], ["O", "1a", 0.3575, 0.2192, 0.4375], ["O", "1a", 0.4568, 0.9779, 0.5372], ["O", "1a", 0.4601, 0.563, 0.5369], ["O", "1a", 0.4711, 0.6983, 0.3952], ["O", "1a", 0.4912, 0.3664, 0.156], ["O", "1a", 0.4913, 0.7872, 0.1577], ["O", "1a", 0.5472, 0.1005, 0.8026], ["O", "1a", 0.553, 0.7032, 0.8035], ["O", "1a", 0.6449, 0.0378, 0.0725], ["O", "1a", 0.6947, 0.0068, 0.4012], ["O", "1a", 0.6992, 0.4034, 0.4058], ["O", "1a", 0.7378, 0.5294, 0.0644], ["O", "1a", 0.7766, 0.5397, 0.6687], ["O", "1a", 0.7744, 0.1382, 0.6723], ["O", "1a", 0.798, 0.41, 0.8208], ["O", "1a", 0.8812, 0.7813, 0.5385], ["O", "1a", 0.8872, 0.8817, 0.764], ["O", "1a", 0.9038, 0.1604, 0.912], ["O", "1a", 0.9113, 0.8939, 0.197], ["O", "1a", 0.9153, 0.2987, 0.2016], ["O", "1a", 0.9311, 0.7474, 0.9066], ["O", "1a", 0.9693, 0.2572, 0.533]], "relaxed_in": "r²SCAN", "starting_structure": "a measured one from the Crystallography Open Database"}, "values": {"filled_shells": {"Bi 6s": {"electrons_per_atom": 1.8, "centre_eV": -8.2, "lower_mark_eV": -10.1, "upper_mark_eV": -0.9}, "Bi 6p": {"electrons_per_atom": 1.3, "centre_eV": -3.76, "lower_mark_eV": -5.3, "upper_mark_eV": -1.5}, "Ta 5d": {"electrons_per_atom": 2.3, "centre_eV": -4.16, "lower_mark_eV": -5.8, "upper_mark_eV": -2.2}, "O 2p": {"electrons_per_atom": 5.0, "centre_eV": -2.77, "lower_mark_eV": -5.5, "upper_mark_eV": -1.0}}, "shares_within_0.3_eV_of_the_valence_band_top_percent": {"O 2p": 74, "Bi 6s": 17, "Bi 6p": 5, "Ta 5d": 2, "the rest": 2}, "shares_within_0.3_eV_of_the_conduction_band_bottom_percent": {"Ta 5d": 42, "Bi 6p": 39, "O 2p": 9, "Bi 6s": 2, "the rest": 9}, "shares_of_the_highest_filled_state_percent": {"O 2p": 72, "Bi 6s": 18, "Bi 6p": 6, "Ta 5d": 2, "the rest": 2}, "shares_of_the_lowest_empty_state_percent": {"Bi 6p": 61, "Ta 5d": 16, "O 2p": 7, "Bi 6s": 1, "the rest": 15}}, "ground_state": {"method": "r²SCAN", "program": "our DFT code", "energy_above_hull_meV_per_atom": 3, "magnetic_order": "none"}, "notes_on_the_results": {"notes": ["The remaining notes are on the crystal's structure and ground state.", "The ground state's band edges weren't searched for again with spin–orbit coupling, so its gap with that may be too wide.", "Without spin–orbit coupling, a wide gap in r²SCAN of an oxide of Bi is typically within about 10% of the measured edge of absorption."]}, "run_times": {"this_property": ["Our DFT code, r²SCAN single point with density of states (56 atoms, 48 k-points, 288-point k-mesh for the density of states): 22 min on 16 vCPUs (AMD EPYC)."]}}